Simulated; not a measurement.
{"formula": "PtGaCrO6", "space_group": "P4_2nm", "property": "orbital make-up of the electronic states", "method": {"name": "r²SCAN, with Löwdin's projections of the states", "program": "our DFT code", "known_error": "In our tests on 61 crystals, our DFT code and VASP agreed within 0.05 eV on a centre and 1 point on a share nine times in ten, but another choice of orbitals often changes a share by 10 to 60% of itself, and typically moves a centre by 0.1 eV, or by 0.3 for an early metal's d and 0.7 for a metal's p."}, "notes": ["Our DFT code projects the states on free atoms' orbitals, made orthogonal by Löwdin's method, and our own script averages over energy, so counts and shares are approximate.", "A shell's centre is the mean energy of the middle 80% of its filled states, over all its element's atoms, and its marks are the means around their 10% and 90% points. Its count includes its share of the bonds, so a formally empty shell has one too.", "What a shell has below the lowest energy that is counted, as in the 2s bands of N, O and F, is left out, so its count can be short.", "Energies are from the Fermi level, and states are counted down to −12 eV, or −17 for Ga 4s. A shell may have gaps between its marks, so its centre is a mean and needn't be a level. Weight in a distant band can pull a mark far out, and the centre too.", "Densities of states are of both spins, and are converged to about 5%, except beside narrow peaks and in dips. Those at the Fermi level are averaged over about 0.1 eV, so beside a steep edge they take in its tail.", "The rest of the states lies in shells that aren't named, such as most elements' outer s, or in no orbital, as between the atoms. Most metals' empty p shells aren't projected on, so their neighbours' counts and shares take in part of that weight.", "These states are calculated without spin–orbit coupling, which would split Pt 5d.", "The remaining notes are on the crystal's structure and ground state.", "Without a U, r²SCAN can turn an insulating oxide or halide with moments into a metal.", "r²SCAN can give a metal moments that are too large, or that the real one lacks, and can choose the wrong order."], "structure": {"cell": {"a": 4.47, "c": 9.033}, "sites": [["Pt", "2a", 0, 0, 0], ["Ga", "2a", 0, 0, 0.3331], ["Cr", "2a", 0, 0, 0.6648], ["O", "4c", 0.1914, 0.1914, 0.8257], ["O", "4c", 0.1909, 0.1909, 0.5034], ["O", "4c", 0.2016, 0.2016, 0.1682]], "relaxed_in": "r²SCAN", "starting_structure": "a calculated one from the Alexandria database"}, "values": {"filled_shells": {"Pt 5d": {"electrons_per_atom": 7.4, "centre_eV": -4.47, "lower_mark_eV": -7.4, "upper_mark_eV": -0.9}, "Ga 4s": {"electrons_per_atom": 0.5, "centre_eV": -6.73, "lower_mark_eV": -8.4, "upper_mark_eV": -2.7}, "Ga 4p": {"electrons_per_atom": 0.7, "centre_eV": -5.04, "lower_mark_eV": -7.4, "upper_mark_eV": -1.9}, "Cr 3d": {"electrons_per_atom": 3.9, "centre_eV": -3.4, "lower_mark_eV": -6.7, "upper_mark_eV": -0.8}, "O 2p": {"electrons_per_atom": 4.8, "centre_eV": -3.8, "lower_mark_eV": -7.0, "upper_mark_eV": -1.2}}, "states_at_the_fermi_level_per_eV_per_atom": 0.078, "mean_states_per_eV_per_atom_in_ranges_from_the_fermi_level": {"−1.5 to 0 eV": 0.5, "−0.3 to 0 eV": 0.1, "0 to 0.3 eV": 0.26, "0 to 1.5 eV": 0.15}, "shares_at_the_fermi_level_percent": {"O 2p": 53, "Cr 3d": 29, "Pt 5d": 14, "the rest": 2}, "states_at_the_fermi_level_per_eV_per_atom_of_its_element": {"Pt 5d": 0.098, "Ga 4s": 0.002, "Ga 4p": 0.003, "Cr 3d": 0.21, "O 2p": 0.062}}, "ground_state": {"method": "r²SCAN", "program": "our DFT code", "energy_above_hull_meV_per_atom": 37, "magnetic_order": "ferromagnetic"}, "notes_on_the_results": {"notes": ["Within 1.5 eV of the Fermi level the density of states, per eV and atom and averaged over about 0.1 eV, is highest (0.80) at −1.10 eV. Unaveraged, it is under 0.002, as in a gap or a very light band, from about +0.91 to +1.41 eV.", "The remaining notes are on the crystal's structure and ground state.", "Spin–orbit coupling takes the ground state's density of states at the Fermi level from 0.08 to 0.10 per eV per atom."]}, "run_times": {"this_property": ["Our DFT code, r²SCAN single point with density of states (18 atoms, 256 k-points, 1,800-point k-mesh for the density of states, spin-polarised): 1.8 min on 16 vCPUs (AMD EPYC)."]}}